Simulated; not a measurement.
{"formula": "C16H20CoO10", "space_group": "P-1", "property": "electric field gradients and quadrupole couplings", "method": {"name": "r²SCAN+rVV10", "program": "dft", "known_error": "In our tests on 74 crystals, none a known magnet or with a U, 83 quadrupole couplings lay typically 10% from the measured ones, but small ones can be far off, and in four salts with nearly degenerate d orbitals Fe's Mössbauer splittings were mostly 1.6 to 3 times too large."}, "notes": ["The gradients are for atoms at rest. Vzz is the tensor's principal value of largest size. A coupling is the size of eQVzz/h, for the isotope's tabulated quadrupole moment Q (Stone, IAEA, INDC(NDS)-0833, 2021). A site's number counts its element's sites in the structure's order.", "The gradients are those of the magnetic state, whose order, uneven filling of the orbitals or slight distortion can give a site a gradient or an asymmetry that the structure's symmetry forbids. Where it makes a site's atoms differ, the largest is given. An NQR line leaves out the hyperfine field of that order, which would split it.", "Our tests had no ²H. Where water or a CH₃, NH₃ or NH₄ group turns, a measured coupling is an average, and can be far smaller.", "The remaining notes are on the crystal's structure and ground state.", "Without a U, the gap in r²SCAN+rVV10 of a compound with moments on an open d shell can be several times too narrow.", "r²SCAN+rVV10 can choose the wrong magnetic order, or give one to a crystal that really has none."], "caution": "Some of these results are doubtful; see the notes after them.", "structure": {"cell": {"a": 4.84, "b": 5.475, "c": 15.139, "alpha": 86.7, "beta": 82.87, "gamma": 85.51}, "sites": [["Co", "1a", 0, 0, 0], ["H", "2i", 0.0603, 0.6721, 0.4033], ["H", "2i", 0.0851, 0.3072, 0.3026], ["H", "2i", 0.2561, 0.6297, 0.9418], ["H", "2i", 0.2272, 0.2783, 0.7182], ["H", "2i", 0.2418, 0.292, 0.8742], ["H", "2i", 0.2833, 0.6296, 0.5026], ["H", "2i", 0.3471, 0.4584, 0.2311], ["H", "2i", 0.442, 0.7095, 1.0144], ["H", "2i", 0.4682, 0.064, 0.8813], ["H", "2i", 0.4342, 0.4199, 0.3764], ["C", "2i", 0.0766, 0.1626, 0.6009], ["C", "2i", 0.0858, 0.9844, 0.5373], ["C", "2i", 0.0789, 0.2635, 0.1636], ["C", "2i", 0.2395, 0.1369, 0.6702], ["C", "2i", 0.2356, 0.29, 0.2428], ["C", "2i", 0.2672, 0.7761, 0.5484], ["C", "2i", 0.4208, 0.9282, 0.6788], ["C", "2i", 0.4322, 0.7465, 0.6176], ["O", "2i", 0.1375, 0.5972, 0.8412], ["O", "2i", 0.1791, 0.1054, 0.1084], ["O", "2i", 0.2536, 0.6776, 0.0039], ["O", "2i", 0.316, 0.1632, 0.9141], ["O", "2i", 0.4258, 0.0822, 0.2517]], "relaxed_in": "r²SCAN+rVV10", "starting_structure": "a measured one from the Crystallography Open Database"}, "values": {"sites": {"Co": {"Vzz_1e21_V_per_m2": -12.7, "asymmetry": 0.36, "Vzz_axis": "at 31° to its shortest bond (to O)", "isotope": "59Co", "quadrupole_coupling_size_MHz": 129, "highest_NQR_line_MHz": 27.2}, "H1": {"Vzz_1e21_V_per_m2": 2.95, "asymmetry": 0.08, "isotope": "2H", "quadrupole_coupling_size_MHz": 0.204, "highest_NQR_line_MHz": 0.157}, "H2": {"Vzz_1e21_V_per_m2": 2.62, "asymmetry": 0.07, "isotope": "2H", "quadrupole_coupling_size_MHz": 0.181, "highest_NQR_line_MHz": 0.139}, "H3": {"Vzz_1e21_V_per_m2": 3.11, "asymmetry": 0.1, "isotope": "2H", "quadrupole_coupling_size_MHz": 0.215, "highest_NQR_line_MHz": 0.167}, "H4": {"Vzz_1e21_V_per_m2": 2.81, "asymmetry": 0.08, "isotope": "2H", "quadrupole_coupling_size_MHz": 0.194, "highest_NQR_line_MHz": 0.149}, "H5": {"Vzz_1e21_V_per_m2": 3.53, "asymmetry": 0.11, "isotope": "2H", "quadrupole_coupling_size_MHz": 0.244, "highest_NQR_line_MHz": 0.189}, "H6": {"Vzz_1e21_V_per_m2": 2.93, "asymmetry": 0.08, "isotope": "2H", "quadrupole_coupling_size_MHz": 0.203, "highest_NQR_line_MHz": 0.156}, "H7": {"Vzz_1e21_V_per_m2": 2.6, "asymmetry": 0.07, "isotope": "2H", "quadrupole_coupling_size_MHz": 0.18, "highest_NQR_line_MHz": 0.138}, "H8": {"Vzz_1e21_V_per_m2": 3.66, "asymmetry": 0.07, "isotope": "2H", "quadrupole_coupling_size_MHz": 0.253, "highest_NQR_line_MHz": 0.195}, "H9": {"Vzz_1e21_V_per_m2": 3.45, "asymmetry": 0.11, "isotope": "2H", "quadrupole_coupling_size_MHz": 0.239, "highest_NQR_line_MHz": 0.186}, "H10": {"Vzz_1e21_V_per_m2": 2.97, "asymmetry": 0.09, "isotope": "2H", "quadrupole_coupling_size_MHz": 0.205, "highest_NQR_line_MHz": 0.158}, "C1": {"Vzz_1e21_V_per_m2": 2.7, "asymmetry": 0.16}, "C2": {"Vzz_1e21_V_per_m2": 2.14, "asymmetry": 0.43}, "C3": {"Vzz_1e21_V_per_m2": 3.89, "asymmetry": 0.35}, "C4": {"Vzz_1e21_V_per_m2": 2.2, "asymmetry": 0.27}, "C5": {"Vzz_1e21_V_per_m2": 4.14, "asymmetry": 0.12}, "C6": {"Vzz_1e21_V_per_m2": 2.67, "asymmetry": 0.12}, "C7": {"Vzz_1e21_V_per_m2": -3.56, "asymmetry": 0.21}, "C8": {"Vzz_1e21_V_per_m2": 1.87, "asymmetry": 0.27}, "O1": {"Vzz_1e21_V_per_m2": -12.1, "asymmetry": 0.67, "isotope": "17O", "quadrupole_coupling_size_MHz": 7.5, "highest_NQR_line_MHz": 2.1}, "O2": {"Vzz_1e21_V_per_m2": -11.0, "asymmetry": 0.83, "isotope": "17O", "quadrupole_coupling_size_MHz": 6.78, "highest_NQR_line_MHz": 1.85}, "O3": {"Vzz_1e21_V_per_m2": -11.8, "asymmetry": 0.93, "isotope": "17O", "quadrupole_coupling_size_MHz": 7.27, "highest_NQR_line_MHz": 1.95}, "O4": {"Vzz_1e21_V_per_m2": -12.9, "asymmetry": 0.78, "isotope": "17O", "quadrupole_coupling_size_MHz": 7.99, "highest_NQR_line_MHz": 2.19}, "O5": {"Vzz_1e21_V_per_m2": 17.4, "asymmetry": 0.77, "isotope": "17O", "quadrupole_coupling_size_MHz": 10.7, "highest_NQR_line_MHz": 2.95}}}, "ground_state": {"method": "r²SCAN+rVV10", "program": "dft", "energy_above_hull_meV_per_atom": 157, "magnetic_order": "ferromagnetic", "kind_of_order_is_decided_in_this_method": false}, "notes_on_the_results": {"notes": ["By Löwdin's projections, Co's d orbitals hold 7.26 electrons, and dxy + dx²−y² − (dxz + dyz)/2 − dz² is −0.46, with z along the axis of Vzz. These counts move charge from anions to cations, so they compare only between sites with like neighbours, and to about 0.03 electron. A positive imbalance makes Vzz more positive, but uneven p orbitals, which aren't counted, often outweigh it.", "Where the asymmetry is near 1, Vzz's sign and axis say little.", "The remaining notes are on the crystal's structure and ground state.", "Its volume ends 6% smaller than in the measured structure from which it began. The calculation leaves out thermal and zero-point expansion.", "The magnetic order is undecided, since the lowest states are too close to rank with confidence.", "The gap depends on the order: in r²SCAN+rVV10 and on the same k-points, another state, with opposed spins and no net moment, has a gap that is 0.06 eV wider."]}, "run_times": {"this_property": ["r²SCAN+rVV10 single point with electric field gradients (47 atoms, 120 k-points, spin-polarised): 2.2 min on 16 vCPUs (AMD EPYC).", "r²SCAN+rVV10 single point (47 atoms, 120 k-points, spin-polarised): 2.5 min on 16 vCPUs (AMD EPYC).", "Together these used 76 vCPU-minutes."]}}